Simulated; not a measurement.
{"formula": "Ba4Hf3O10", "space_group": "I4/mmm", "property": "point defect", "of": {"defect": "interstitial Ba"}, "method": {"name": "HSE06 supercell at one k-point, with the atoms held where r²SCAN left them after a search in PBEsol, and corrected for its size", "program": "VASP 6.6.1, with our DFT code for the band gap and the permittivities, and pydefect 0.10.1 for the correction", "known_error": "This sort of defect wasn't checked systematically, but donors' levels deeper than 0.1 eV were 0.3 eV from measured ones on average, and anion vacancies' 0.5 eV."}, "notes": ["Charges from +2 to 0 were calculated, in a supercell of 85 atoms whose images lie 9.3 Å apart. There, at one mean-value k-point, away from Γ, VASP relaxed eight defect structures with PBEsol, and then, with r²SCAN, the best at each charge that the defect held. A relaxation stops, often at its first step in the second functional, once it is predicted to gain under 4 meV more in the first or 8 meV in the second, and that gain is counted. One that runs out of steps may have up to 50 meV left. The size correction (after Kumagai and Oba) uses a static permittivity of 24 to 35 by axis.", "Only its likeliest places were calculated, so a lower one may have been missed. Only the nearest neighbours are listed, so longer bonds may be left out.", "The remaining notes are on the crystal's structure and ground state.", "The gap in r²SCAN is typically 20 to 30% too narrow, by our tests."], "caution": "Some of these results are doubtful; see the notes after them.", "structure": {"cell": {"a": 4.175, "c": 30.163}, "sites": [["Ba", "4e", 0, 0, 0.2963], ["Ba", "4e", 0, 0, 0.4312], ["Hf", "2a", 0, 0, 0], ["Hf", "4e", 0, 0, 0.1394], ["O", "4c", 0, 0.5, 0], ["O", "4e", 0, 0, 0.0693], ["O", "4e", 0, 0, 0.2082], ["O", "8g", 0, 0.5, 0.1386]], "relaxed_in": "r²SCAN", "starting_structure": "a calculated one from the Alexandria database"}, "values": {"host_band_gap_eV": 5.19, "stable_charges": [2, 1, 0], "further_charges_may_be_stable": true, "transition_levels": [{"charges": "+2/+1", "above_valence_band_eV": 4.6, "below_conduction_band_eV": 0.59}, {"charges": "+1/0", "above_valence_band_eV": 4.73, "below_conduction_band_eV": 0.46}]}, "ground_state": {"method": "r²SCAN", "program": "our DFT code", "energy_above_hull_meV_per_atom": 0, "magnetic_order": "none"}, "notes_on_the_results": {"notes": ["VASP then ran HSE06 on four of the defect's structures and on the perfect cell, with the atoms held. Those are the states that were stable in r²SCAN or might become so, and the hybrid hasn't tested any other charge. The valence-band top is the perfect cell's highest level, moved by r²SCAN's step from its k-point to the true top, and the gap of 5.2 eV is HSE06's by our DFT code. These values leave out spin–orbit coupling, which narrows the ground state's gap by 0.04 eV.", "As the Fermi level rises through the gap, the defect's charge goes from +2 to +1, then 0. (+2/+1) lies 4.60 eV above the valence-band top and 0.59 eV below the conduction-band bottom. (+1/0) lies 4.73 eV above the valence-band top and 0.46 eV below the conduction-band bottom. No negative state was found to be stable in the gap.", "Counting from the valence-band top, the study from r²SCAN's energies, in the same gap, has (+2/+1) at 4.44 eV; (+1/0) unsettled at 4.77 eV. That study's energy at a charge of +1 isn't plain r²SCAN's, whose self-interaction tends to spread a carrier. The trapped electron's energy is taken from its orbital, as calculated in the same structure without that carrier. Not all of that study's levels are settled.", "At a charge of +2, it has 6 O at 2.56 to 3.02 Å and 4 Ba at 3.03 Å. At a charge of +1, with one unpaired electron and 35% of the atoms' spin on one Ba, it has 6 O at 2.65 to 3.02 Å and 4 Ba at 2.98 to 3.05 Å. At a charge of 0, it has 6 O at 2.67 to 3.03 Å and 4 Ba at 2.95 to 3.07 Å.", "With self-interaction taken out, the study in r²SCAN traps an electron 0.75 eV from the conduction-band bottom, at a charge of +1. Methods can differ by half an eV or more on such a carrier, even on one structure.", "No run was made at a negative charge, since the search stops where PBEsol shows no level of the defect's own for more electrons, so such a state isn't ruled out.", "The charge +1 is stable by only 0.07 eV, which is within this method's error, so it may not be stable at all. HSE06 often makes so wide a gap too narrow, by a few tenths of an eV or, in the widest, by over 2 eV, so levels may lie further from one edge or both than is given, and one just inside the true gap may be missed."]}, "run_times": {"this_property": ["Our DFT code, r²SCAN single point (17 atoms, 49 k-points): 12 s on 4 vCPUs (AMD EPYC).", "Our DFT code, HSE06 single point with band energies (17 atoms, 25 k-points, bands at 3 k-points): 51 s on 16 vCPUs (AMD EPYC).", "Our DFT code, r²SCAN single point with band energies (17 atoms, 81 k-points, bands at 4 k-points): 15 s on 4 vCPUs (AMD EPYC).", "Our DFT code, r²SCAN DFPT Γ-point phonons, permittivity and Born charges with their ground state (17 atoms, 49 k-points, further k-points of its own for the field's response): 48 s on 16 vCPUs (AMD EPYC).", "pydefect, finite-size charge corrections, 14 runs: 2 to 10 s each on 4 vCPUs (AMD EPYC), summing to 52 s.", "Its runs, timed or not, include those on the perfect crystal, and the semilocal search for the defect's structures."]}}